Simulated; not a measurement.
{"formula": "Pt3Si", "space_group": "Pnma", "property": "dilute substitutional solute", "of": {"solute": "Fe"}, "method": {"name": "r²SCAN supercell, relaxed in a fixed cell and corrected for its strain", "program": "dft", "known_error": "In pure non-magnetic metals, plain r²SCAN missed 22 measured heats of solution by 0.13 eV on average and up to 0.5, 32 changes of volume by 0.6 Å³ and up to 3.8, with transition metals' the worst, and 18 bindings with a vacancy by 0.07 eV and up to 0.2, and all three heats at saturation were 0.3 to 0.7 eV too high; no compound was checked."}, "notes": ["One atom of Fe took the place of one of Si or Pt in a supercell of 64 atoms that repeats every 11.0 Å, and the atoms were relaxed in the fixed cell. Each of three unlike sites was calculated.", "An element's sites are numbered in the order in which the structure lists them.", "The values leave out spin–orbit coupling."], "structure": {"cell": {"a": 5.656, "b": 7.574, "c": 5.54}, "sites": [["Pt", "4c", 0.0043, 0.25, 0.0796], ["Pt", "8d", 0.1807, 0.0482, 0.6867], ["Si", "4c", 0.4127, 0.25, -0.0023]], "relaxed_in": "r²SCAN", "starting_structure": "a calculated one from the Materials Project"}, "values": {"replaces": "Si", "heat_of_solution_from_its_element_eV": -0.81, "chemical_potential_of_the_replaced_atom_for_that_heat_from_its_element_eV": -2.41, "heat_of_solution_at_saturation_eV": 0.7, "change_of_volume_Å3_per_solute_atom": 0.4, "solute_moment_μB": 3.5}, "ground_state": {"method": "r²SCAN", "program": "dft", "energy_above_hull_meV_per_atom": 72, "magnetic_order": "none"}, "notes_on_the_results": {"notes": ["Its heat of solution on Si is −0.81 eV, counted from ferromagnetic bcc Fe (space group Im-3m), so dissolving it gives off heat. By these energies the host lies above a mixture of other phases, and so can't grow in equilibrium. The conditions that those would set stand in for its growth, with a chemical potential, counted from the element at 0 K, of −2.41 eV for Si. The heat would be 0.50 eV on Pt2 and 0.62 eV on Pt1. At saturation the heat on Si is 0.70 eV, with chemical potentials, counted from the elements at 0 K, of −1.52 eV for Fe and −2.41 eV for Si, in equilibrium with elemental Pt, solid Pt₅Si₂ from our own calculations and solid FePt₈ from Alexandria. That heat depends on how stable solid Pt₅Si₂ and solid FePt₈ really are, for which only a predicted structure was used. The higher the heat at saturation, the less dissolves. The host lies 72 meV per atom above its competing phases of other formulas, and is taken as level with them for the chemical potentials, which is a convention: setting them by the host and some of those phases could move a heat by many times that much. r²SCAN puts the magnetic metal Fe too low in energy beside many of its compounds, so a heat that is counted from it may be some tenths of an eV too high, above all where the solute loses its moment.", "With the Fe on Si, relaxing moves the nearest atoms: 8 Pt by between 0.05 Å inwards and 0.24 Å outwards. The Fe ends 0.20 Å off the site, and as nearest neighbours has 8 Pt at 2.47 to 2.70 Å. By the cell's stress and the host's bulk modulus, each atom of Fe would swell the crystal by 0.4 Å³, or 3% of a mean atom's volume. The Fe has a moment of 3.53 μB. A real solute's may fluctuate or be screened, which this calculation can't show, and its size and heat depend on it. The cell has a net moment of 4.75 μB, along the solute's. The host's largest moments, up to 0.15 μB, are on 4 Pt at 2.4 Å from the solute's site.", "On Pt2 the Fe would change the volume by −1.2 Å³, has a moment of 3.03 μB, and has 3 Si at 2.49 to 2.67 Å and 9 Pt at 2.70 to 2.98 Å. On Pt1 it would change the volume by −1.7 Å³, has a moment of 2.88 μB, and has 2 Si at 2.38 to 2.47 Å and 6 Pt at 2.71 to 2.79 Å.", "No site between the atoms was calculated. Each cell was relaxed again after the Fe had been pushed 0.3 Å off its place, so that no symmetry could hold it. That gained no more than 0.02 eV. A lower form may still have been missed. Zero-point motion and the entropy of vibrations are left out."]}, "run_times": {"this_property": ["Choice of a supercell: 3 s on 16 vCPUs (AMD EPYC).", "r²SCAN single point (16 atoms, 576 k-points): 18 s on 16 vCPUs (AMD EPYC).", "r²SCAN single point, 9 runs: from 17 s (16 atoms, 576 k-points) to 12 min (64 atoms, 144 k-points, spin-polarised) on 16 vCPUs (AMD EPYC), summing to 35 min.", "r²SCAN relaxation in a fixed cell, 12 runs (64 atoms, 16 k-points): from 43 s (4 steps) to 3.7 min (spin-polarised, 6 steps) on 16 vCPUs (AMD EPYC), summing to 24 min.", "Together these used 16 vCPU-hours.", "Its runs, timed or not, include those on the perfect crystal, but not any shared ones behind its elements' energies and its competing phases."]}}